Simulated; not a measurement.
{"defect": "interstitial O", "place": "0.7 Å into the Si from interface 1, Si(110) under SiO₂", "stack": "SiO₂ on Si(110)", "series": ["interstitial O in a stack of SiO₂ on Si(110), by its depth at interface 1, Si(110) under SiO₂"], "model": "The clean cell has 231 atoms and is 10.9 × 11.5 Å in the plane. It repeats 19 Å of Si and 12 Å of amorphous SiO₂, with no vacuum. In the plane the Si has r²SCAN's lattice constant (a = 5.444 Å). The film is one small, fully bonded network of about 2.3 g/cm³, which stands in for the glass. The channel's atoms with one, two and three bonds to O number 10, 1 and 0 at interface 1, and 10, 0 and 0 at interface 2. The cell is one of 48 networks that were annealed by switching bonds under a model of springs, with six H atoms on chosen sorts of site. The learned potential PET-MAD relaxed the lowest, and r²SCAN chose among eight for a low energy, a clean gap, a small field in the channel and a usual density. The cell was aged until 47 anneals and pushes with PET-MAD proposed nothing that r²SCAN put 0.01 eV lower. r²SCAN then relaxed its atoms and its period. A real interface has many local structures, and this is only one.", "method": "Plane-wave PAW DFT in our DFT code, with waves that fade out about a cutoff of 510 eV and end at 561, the one k-point (¼, ¼, ¼) and 0.01 eV of Gaussian smearing. The meta-GGA r²SCAN and the screened hybrid HSE06 each relaxed all the atoms, at a fixed lattice. The learned potential PET-MAD, which knows no charge, relaxed 78 starts near this site and proposed 14 forms. Rough neutral single points, and then the relaxed states' orbitals, suggested which charges could be stable with the Fermi level between about -1.6 and 2.7 eV on HSE06's scale below. No charge past ±4 was tried, nor past ±2 in a cell that differs from the clean one only by an O atom or an added H. r²SCAN relaxed the likeliest forms, and some that were built by rule, with the charge +1 or 0. In each charge that it held, it also relaxed any new form among the lowest two that another learned potential found from those forms and 32 or more distortions. That search had two rounds, whose starts and forms are counted together, repeats included. The second had more and other distortions, and handed up to twice as many forms to r²SCAN. HSE06 relaxed the lowest of them and further starts, with the charge +1 or 0. Each charge's lowest state was then solved again, in every functional, with a free spin and a search for lower electronic states. A charge counts only if it stays at the defect. Its periodic images are removed by this study's own solution of Komsa and Pasquarello's model, with a Gaussian charge and a fitted dipole between layers of calculated permittivity, lined up at the far atoms. As a check, HSE06 relaxed each state again in a cell of twice the area, without that search. A layer's band edges are calculated apart, in the same functional on a k-mesh, and lined up by the potential at its inner atoms. They are the bulk material's, and lack a thin layer's confinement, though a monolayer's are those of the lone sheet. A crystal's have r²SCAN's shift from spin–orbit coupling, which nothing else has, and a glass's lie in the tails of its bands. No energy has vibrations or temperature.", "known_errors": "Against 10 measured levels of dangling bonds at Si and SiC under SiO₂, HSE06 was 0.58 eV off on average (28% of the gap). That failed our check, as it did no better between like cases than predicting no change. On Si its +1/0 levels were on average 0.31 eV too low (28%), and its 0/−1 levels 0.13 eV too high (12%). On SiC those of a C adatom over a second-layer C, which may not be the measured centre, were 2.01 eV too high (62%). Against 46 measured levels of main-group defects in bulk crystals, placed in the middle of such stacks' channels, HSE06 gave a value for 43, and was 0.13 eV off on average (7% of the gap). That missed our marks, but beat predicting no change between like cases. Against 24 measured levels of transition metals placed likewise, HSE06 was 0.18 eV off on average (13% of the gap). That passed our check. Against 9 measured levels in insulators, which are less surely assigned, HSE06 gave a value for 7, and was 0.54 eV off on average (8% of the insulator's calculated gap), mostly too low. That missed our marks, but beat predicting no change between like cases. Against 36 measured valence offsets at insulators, HSE06 was 0.73 eV off on average (36% of their size), mostly too low. That missed our marks, but beat predicting no change between like cases. HSE06's isotropic hyperfine couplings were a median of 22% from 9 measured ones. That missed our marks, but beat predicting no change between like cases. This stack's HSE06 barrier for holes from Si into amorphous SiO₂, as a mean over its interfaces, is 0.91 eV (20%) under the median of 4 laboratories' measurements. This stack's HSE06 barrier for electrons from the valence edge of Si into amorphous SiO₂, as a mean over its interfaces, is 0.33 eV (8%) under the median of 2 laboratories' measurements. A 4×4 k-mesh moved r²SCAN's formation energies of seven defects by up to 0.03 eV (about 1%) in a stack on Si that is 12 Å wide, and a Si vacancy's by 0.18 eV (about 5%) in one of 11 Å. The search for forms had one round unless the method says two, and it can miss a lower one, above all in a glass. After one round, a harder search put some charge over 0.1 eV lower in r²SCAN in 18 of 70 random defects, by 0.55 eV on average (19% of those formation energies) and up to 1.3. After two, a third round did so in 8 of 50 others, by 0.47 eV on average (23% of those formation energies) and up to 1.0. A state with fewer than two unpaired electrons had our DFT code's light search for lower electronic states, and its standard one lowered none of 180 such states. In 139 defects, VASP's r²SCAN levels on the same structures differed by 0.02 eV on average (0.8% of the first layer's HSE06 gap).", "notes": ["None of the other charges that were tried gave HSE06 a deep level in that range. This cell can't show a shallow level."], "conventions": "Edges, levels and orbitals count from each functional's own valence edge of Si, where that layer comes nearest to the defect. A formation energy has the Fermi level there, and exchanges atoms with O₂ molecules. Atoms keep their numbers in the clean stack. The near atoms' places count from the defect's centre, with z across the layers. Each is at its periodic image nearest that, so a bond may cross the cell's edge. An IAO charge is an atom's charge in our DFT code's intrinsic atomic orbitals.", "band_edges_eV": {"HSE06": {"Si": {"valence": 0.0, "conduction": 1.13}, "amorphous SiO₂": {"valence": -3.53, "conduction": 3.94}}, "HISS": {"Si": {"valence": 0.0, "conduction": 1.41}, "amorphous SiO₂": {"valence": -4.01, "conduction": 4.53}}, "TASK": {"Si": {"valence": 0.0, "conduction": 1.0}, "amorphous SiO₂": {"valence": -3.29, "conduction": 5.2}}, "r²SCAN": {"Si": {"valence": 0.0, "conduction": 0.76}, "amorphous SiO₂": {"valence": -2.95, "conduction": 3.41}}, "G₀W₀ from HSE06, in the bulk crystal, on HSE06's scale, with no like correction to the defect's levels": {"known_error": "G₀W₀'s edges aren't shown to be better than the hybrids'. It has no vertex terms or vibrations, its gap of Si is 1.41 eV, or 26% over the 1.12 measured at room temperature, and a start from r²SCAN made seven crystals' gaps 6 to 15% narrower.", "Si": {"valence": -0.55, "conduction": 0.86}}}, "lowest held charges as the Fermi level rises through the gap of Si": {"HSE06": ["0"], "HISS": ["0"], "TASK": ["0"], "r²SCAN": ["0"]}, "charge_states": [{"charge": "0", "formation_energy_eV": {"HSE06": -2.92, "HISS": -3.2, "r²SCAN": -3.1}, "in_HSE06": {"net_spin_moment_mu_B": 0, "atoms": [{"atom": "O232", "bonds_angstrom": {"Si117": 1.606, "Si113": 1.647}, "bond_angles_degrees": [138.1], "iao_charge": -0.91}, {"atom": "Si113", "bonds_angstrom": {"O232": 1.647, "Si118": 2.328, "Si122": 2.333, "Si105": 2.384}, "bond_angles_degrees": [89.5, 94.8, 104.7, 113.3, 115.1, 131.6], "iao_charge": 0.37, "iao_charge_in_the_clean_stack": -0.22}, {"atom": "Si117", "bonds_angstrom": {"O232": 1.606, "O205": 1.622, "Si106": 2.296, "Si119": 2.325}, "bond_angles_degrees": [103.2, 103.7, 104.7, 106.4, 115.0, 122.2], "iao_charge": 1.01, "iao_charge_in_the_clean_stack": 0.53}], "new_bonds_angstrom": {"Si113–O232": 1.65, "Si117–O232": 1.61}, "broken_bonds_angstrom": {"Si113–Si117": 3.04}, "largest_move_of_a_host_atom_angstrom": {"within 5 Å": 0.5, "beyond": 0.19}, "included_correction_for_periodic_images_eV": 0.0, "near_atoms_angstrom": {"O232": [0.0, 0.0, 0.0], "Si117": [-0.35, -1.5, -0.46], "Si113": [1.24, 1.07, -0.17], "O205": [-1.36, -2.03, 0.7], "Si122": [1.7, 0.86, 2.11], "H123": [0.35, 0.87, 2.69], "Si118": [-0.15, 2.94, -0.32], "Si106": [-1.61, -1.25, -2.36], "Si119": [1.42, -3.0, -0.33], "O193": [-1.04, 3.02, 1.07], "Si105": [2.6, 0.75, -2.09], "O189": [2.37, -0.56, 2.53], "Si108": [-2.88, 0.74, -2.05], "O186": [2.25, -2.81, 1.09], "Si107": [-1.5, 2.67, -2.2], "O176": [-3.54, 0.45, 1.35], "Si137": [-1.79, -3.36, 1.48]}}, "change of HSE06's formation energy in a cell of twice the area, eV": -0.04}], "to_add_to_HSE06's_formation_energies_eV": {"with O from amorphous SiO₂ that is in equilibrium with the element Si": 4.29}, "charges_tried_and_not_held": {"HSE06": {"+1": "a hole lay in the stack's own filled states, wholly or in part"}, "r²SCAN": {"+1": "a hole lay in the stack's own filled states, wholly or in part"}}, "agreement_of_the_functionals": {"formation_energies_of_one_sign": "1 of 1"}, "run_times": ["r²SCAN relaxation in our DFT code, 7 runs (231 to 232 atoms): 48 to 318 s each on 16 vCPUs (AMD EPYC, AMD EPYC 9755, Intel Xeon).", "search of the defect's forms with the learned potential PET-MAD, 2 runs (232 atoms): 407 to 468 s each on 16 vCPUs (AMD EPYC, Intel Xeon).", "r²SCAN single point with a search for lower states in our DFT code, 2 runs (231 to 232 atoms): 91 to 383 s each on 16 vCPUs (AMD EPYC, Intel Xeon).", "r²SCAN rough single points on the proposed forms in our DFT code, 4 runs (232 atoms): 45 to 151 s each on 16 vCPUs (AMD EPYC, Intel Xeon, Intel Xeon 6975P-C).", "relaxations with a learned potential, and not DFT, 2 runs (232 atoms): 6 to 12 s each on one shared H100.", "HSE06 relaxation in our DFT code, 2 runs (231 to 232 atoms): 241 to 439 s each on 16 vCPUs (AMD EPYC, AMD EPYC 9755).", "HSE06 single point with a search for lower states in our DFT code, 2 runs (231 to 232 atoms): 29 to 36 s each on one H100.", "HSE06 relaxation in our DFT code, 2 runs (232 to 463 atoms): 24 to 34 s each on one H100.", "HISS single point with a search for lower states in our DFT code, 2 runs (231 to 232 atoms): 45 to 59 s each on one H100.", "TASK single point with a search for lower states in our DFT code (232 atoms): 11 s on one H100.", "TASK single point with a search for lower states in our DFT code (231 atoms): 85 s on 16 vCPUs (AMD EPYC).", "r²SCAN relaxation in our DFT code (231 atoms): 10 s on one H100.", "HSE06 relaxation in our DFT code (462 atoms): 34 s on one H200."]}